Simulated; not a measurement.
{"formula": "La8Rh5Au", "space_group": "I-4", "property": "relaxed structure and formation energy", "method": {"name": "r²SCAN", "program": "dft", "known_error": "On alloys and other crystals with few anions or none in our tests, it missed measured formation enthalpies by 0.05 eV per atom and volumes by 1.5% on average. Its competing phases and elements may have used any of our builds. Put on one zero, their energies agreed within 0.13 meV per atom in nine of ten, but about one magnetic run in fifty ended in another state."}, "notes": ["The values with spin–orbit coupling rest on a further run, with no atom moved. All the others leave it out.", "The hull is built from a list of measured and predicted phases of these elements, in the same method. Most of those were relaxed by a learned potential and then loosely by DFT, which in a few left the potential's cell as it was.", "In our tests the cohesive energies of 22 transition metals missed by 0.4 eV per atom on average, and a compound carries its elements' errors in proportion.", "The states at the Fermi level are averaged over about 0.1 eV.", "A label such as La1 counts that element's sites, in the structure's order.", "The formation energy is relative to double hcp La, fcc Rh and fcc Au.", "Our list of phases has no other structure of this formula, so none was compared."], "structure": {"cell": {"a": 9.144, "c": 8.909}, "sites": [["La", "8g", 0.0508, 0.2996, 0.9254], ["La", "8g", 0.0611, 0.1853, 0.3278], ["Rh", "2a", 0, 0, 0], ["Rh", "8g", 0.1334, 0.2449, 0.6251], ["Au", "2c", 0, 0.5, 0.25]], "relaxed_in": "r²SCAN", "before_relaxation": {"source": "a calculated one from the Alexandria database", "space_group": "I-4", "cell": {"a": 9.141, "c": 8.953}, "sites": [["La", "8g", 0.0545, 0.3023, 0.9272], ["La", "8g", 0.0617, 0.1831, 0.3241], ["Rh", "2a", 0, 0, 0], ["Rh", "8g", 0.1319, 0.2465, 0.6245], ["Au", "2c", 0, 0.5, 0.25]]}}, "values": {"formation_energy_eV_per_atom": -0.753, "energy_above_hull_meV_per_atom": 0, "cohesive_energy_eV_per_atom": 5.19, "band_gap_eV": 0.0, "states_at_fermi_level_per_eV_per_atom": 0.25, "unenhanced_sommerfeld_coefficient_mJ_per_K2_per_mol_of_atoms": 0.59, "density_g_per_cm3": 8.13, "volume_Å3_per_atom": 26.6, "magnetic_order": "none", "formation_energy_with_spin_orbit_eV_per_atom": -0.753, "band_gap_with_spin_orbit_eV": 0.0, "states_at_fermi_level_with_spin_orbit_per_eV_per_atom": 0.27, "dimensions_of_bonding": 3, "is_polar": false, "nearest_neighbours_Å": {"La–Rh": 2.78, "La–Au": 3.01}, "neighbours": {"La1": "5 Rh (3 at 2.82 to 2.90 and 2 at 3.42 to 3.61 Å), 1 Au at 3.46 Å and 4 La at 3.66 to 3.81 Å", "La2": "5 Rh (2 at 2.78 to 2.87 and 3 at 3.39 to 3.42 Å), 1 Au at 3.01 Å and 7 La at 3.57 to 4.05 Å", "Rh1": "8 La (4 at 2.86 and 4 at 3.42 Å)", "Rh2": "8 La (4 at 2.78 to 2.90 and 4 at 3.39 to 3.61 Å)", "Au": "8 La (4 at 3.01 and 4 at 3.46 Å) [distorted triangular dodecahedron]"}, "lowest_mixture_of_other_formulas": [{"formula": "La4Rh3", "space_group": "I-43d", "share_of_atoms": 0.667, "formation_energy_eV_per_atom": -0.736, "structure_is_from": "the Materials Project"}, {"formula": "La5Rh3", "space_group": "P-1", "share_of_atoms": 0.191, "formation_energy_eV_per_atom": -0.67, "structure_is_from": "Alexandria"}, {"formula": "LaAu", "space_group": "Cmcm", "share_of_atoms": 0.143, "formation_energy_eV_per_atom": -0.9, "structure_is_from": "the Materials Project"}], "energy_above_that_mixture_meV_per_atom": -6}, "notes_on_the_results": {"notes": ["DFT reaches this structure both by itself and after a learned potential has taken the relaxation's first steps. No distortion of lower symmetry was looked for, except any that an order of spins or orbitals brings, so the crystal may be unstable against one.", "No lower state came from starting with parallel spins."]}, "run_times": {"relaxation_and_ground_state": ["The learned potential PET-MAD, first guess at the structure, which DFT may not use (14 atoms): 11 s on 4 vCPUs (AMD EPYC).", "r²SCAN single point, 3 runs (14 atoms): from 17 s (96 k-points, light settings) to 29 s (3×3×3 k-mesh, spin-polarised) on 4 vCPUs (AMD EPYC), summing to 72 s.", "r²SCAN single point, 3 runs (14 atoms): from 14 s (96 k-points, spin-polarised, light settings) to 24 s (256 k-points) on 16 vCPUs (AMD EPYC), summing to 55 s.", "r²SCAN relaxation, 2 runs (14 atoms): 12 s (45 k-points, 4 steps) and 20 s (96 k-points, 5 steps) on 16 vCPUs (AMD EPYC).", "r²SCAN single point with band energies (14 atoms, 108 k-points, bands at 87 k-points): 36 s on 16 vCPUs (AMD EPYC).", "r²SCAN single point with density of states (14 atoms, 4×4×4 k-mesh, 8×8×8 k-mesh for the density of states): 26 s on 16 vCPUs (AMD EPYC).", "r²SCAN+SOC single point with density of states (14 atoms, 4×4×4 k-mesh, 8×8×8 k-mesh for the density of states): 1.8 min on 16 vCPUs (AMD EPYC).", "Together these used 73 vCPU-minutes."]}}